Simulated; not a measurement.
{"formula": "SrGaTeO6", "space_group": "P-31c", "property": "relaxed structure and formation energy", "method": {"name": "r²SCAN", "program": "dft", "known_error": "On oxides and halides in our tests, it missed measured formation enthalpies by 0.07 eV per atom and volumes by 1% on average. Its competing phases and elements may have used any of our builds. Put on one zero, their energies agreed within 0.13 meV per atom in nine of ten, but about one magnetic run in fifty ended in another state."}, "notes": ["A learned potential took the relaxation's first steps, and DFT finished it. No distortion of lower symmetry was looked for, except any that an order of spins or orbitals brings, so the crystal may be unstable against one.", "The values with spin–orbit coupling rest on a further run, with no atom moved and the spins started along c. All the others leave it out.", "The hull is built from a list of measured and predicted phases of these elements, in the same method. Most of those were relaxed by a learned potential and then loosely by DFT, which in a few left the potential's cell as it was.", "The states at the Fermi level are averaged over about 0.1 eV.", "Our list of phases has no other structure of this formula, so none was compared.", "Without a U, r²SCAN can turn an insulating oxide or halide with moments into a metal.", "r²SCAN can give a metal moments that are too large, or that the real one lacks, and can choose the wrong order."], "caution": "Some of these results are doubtful; see the notes after them.", "structure": {"cell": {"a": 5.184, "c": 10.719}, "sites": [["Sr", "2b", 0, 0, 0], ["Ga", "2c", "1/3", "2/3", 0.25], ["Te", "2d", "2/3", "1/3", 0.25], ["O", "12i", 0.0084, 0.3827, 0.649]], "relaxed_in": "r²SCAN", "before_relaxation": {"source": "a calculated one from the Alexandria database", "space_group": "P-31c", "cell": {"a": 5.25, "c": 10.868}, "sites": [["Sr", "2b", 0, 0, 0], ["Ga", "2c", "1/3", "2/3", 0.25], ["Te", "2d", "2/3", "1/3", 0.25], ["O", "12i", 0.009, 0.3816, 0.6487]]}}, "values": {"formation_energy_eV_per_atom": -1.768, "energy_above_hull_meV_per_atom": 122, "cohesive_energy_eV_per_atom": 4.43, "band_gap_eV": 0.0, "states_at_fermi_level_per_eV_per_atom": 0.86, "unenhanced_sommerfeld_coefficient_mJ_per_K2_per_mol_of_atoms": 2.04, "density_g_per_cm3": 5.07, "volume_Å3_per_atom": 13.86, "magnetic_order": "ferromagnetic", "kind_of_order_is_decided_in_this_method": false, "net_moment_μB_per_formula_unit": 1.0, "formation_energy_with_spin_orbit_eV_per_atom": -1.76, "band_gap_with_spin_orbit_eV": 0.0, "states_at_fermi_level_with_spin_orbit_per_eV_per_atom": 0.86, "dimensions_of_bonding": 3, "is_polar": false, "nearest_neighbours_Å": {"Te–O": 1.92, "Ga–O": 1.98, "Sr–O": 2.53}, "neighbours": {"Sr": "6 O at 2.53 Å [SrO₆ octahedron, angles 84 to 96°]", "Ga": "6 O at 1.98 Å [GaO₆ octahedron, angles 78 to 97°]", "Te": "6 O at 1.92 Å [TeO₆ octahedron, angles 81 to 97°]", "O": "1 Te at 1.92 Å, 1 Ga at 1.98 Å (Te–O–Ga 100°) and 1 Sr at 2.53 Å"}, "lowest_mixture_of_other_formulas": [{"formula": "SrTeO4", "space_group": "Pbcn", "share_of_atoms": 0.667, "formation_energy_eV_per_atom": -1.962, "structure_is_from": "the Materials Project"}, {"formula": "Ga2O3", "space_group": "C2/m", "share_of_atoms": 0.278, "formation_energy_eV_per_atom": -2.087, "structure_is_from": "the Materials Project"}, {"formula": "O2", "space_group": "C2/m", "share_of_atoms": 0.056, "formation_energy_eV_per_atom": -0.028, "structure_is_from": "the Materials Project"}], "energy_above_that_mixture_meV_per_atom": 122}, "notes_on_the_results": {"notes": ["A rougher run with slight opposed spins ended close enough in energy to parallel spins that those may not be the lowest, so the kind of order isn't decided.", "Through its 6 O, Sr shares corners with 6 Ga and 6 Te. Through its 6 O, Ga shares edges with 3 Te, and corners with 6 Sr. Through its 6 O, Te shares edges with 3 Ga, and corners with 6 Sr.", "The formation energy is relative to fcc Sr (ferromagnetic in r²SCAN, unlike the real metal; the moments lower that metal by about 8 meV per Sr atom), α-Ga, trigonal Te and O₂ molecules."]}, "run_times": {"relaxation_and_ground_state": ["The learned potential PET-MAD, first guess at the structure, which DFT may not use (18 atoms): 12 s on 4 vCPUs (Intel Xeon).", "r²SCAN single point, 7 runs (18 atoms): from 8 s (75 k-points, light settings) to 20 s (75 k-points, spin-polarised, light settings) on 4 vCPUs (AMD EPYC), summing to 1.8 min.", "r²SCAN single point, 4 runs (18 atoms): from 9 s (500 k-points) to 19 s (500 k-points, spin-polarised) on 16 vCPUs (AMD EPYC), summing to 56 s.", "r²SCAN relaxation (18 atoms, 196 k-points, spin-polarised, 6 steps): 17 s on 16 vCPUs (AMD EPYC).", "r²SCAN single point with band energies, 3 runs (18 atoms, 500 k-points, spin-polarised): from 16 s (bands at 21 k-points) to 28 s (bands at 126 k-points) on 16 vCPUs (AMD EPYC), summing to 66 s.", "r²SCAN single point with density of states (18 atoms, 75 k-points, 600-point k-mesh for the density of states, spin-polarised): 17 s on 16 vCPUs (AMD EPYC).", "r²SCAN+SOC single point with density of states (18 atoms, 75 k-points, 600-point k-mesh for the density of states): 46 s on 16 vCPUs (AMD EPYC).", "Together these used 62 vCPU-minutes."]}}